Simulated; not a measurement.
{"formula": "Ba2InMoO6", "space_group": "I4/mmm", "property": "electric field gradients and quadrupole couplings", "method": {"name": "r²SCAN+U (U = 2.7 eV on Mo)", "program": "dft", "known_error": "In our tests on 74 crystals, none a known magnet or with a U, 83 quadrupole couplings lay typically 10% from the measured ones, but small ones can be far off, and in four salts with nearly degenerate d orbitals Fe's Mössbauer splittings were mostly 1.6 to 3 times too large."}, "notes": ["The gradients are for atoms at rest. Vzz is the tensor's principal value of largest size. A coupling is the size of eQVzz/h, for the isotope's tabulated quadrupole moment Q (Stone, IAEA, INDC(NDS)-0833, 2021). A site's number counts its element's sites in the structure's order.", "Spin–orbit coupling is left out, which can move the gradients at and beside In. In our tests it moved some heavy elements' by next to nothing, and Bi's in Bi₂Se₃ by over half.", "The gradients are those of the magnetic state, whose order, uneven filling of the orbitals or slight distortion can give a site a gradient or an asymmetry that the structure's symmetry forbids. Where it makes a site's atoms differ, the largest is given. An NQR line leaves out the hyperfine field of that order, which would split it.", "The remaining notes are on the crystal's structure and ground state.", "The gap in r²SCAN+U may be too narrow, but a U on Mo or W can also open a gap in a crystal that is really a metal.", "r²SCAN+U can choose the wrong magnetic order, or give one to a crystal that really has none.", "A U can give moments to a compound with one d electron that really has none, as it does the metal SrVO₃, and VO₂, whose ions really pair."], "caution": "The crystal's structure or ground state is in some doubt; see the notes after the results.", "values": {"sites": {"Ba": {"Vzz_1e21_V_per_m2": -3.89, "asymmetry": 0.0, "isotope": "137Ba", "quadrupole_coupling_size_MHz": 22.2, "highest_NQR_line_MHz": 11.1}, "In": {"Vzz_1e21_V_per_m2": 4.71, "asymmetry": 0.0, "Vzz_axis": "along c (towards a neighbouring O)", "isotope": "115In", "quadrupole_coupling_size_MHz": 88.0, "highest_NQR_line_MHz": 14.7}, "Mo": {"Vzz_1e21_V_per_m2": 5.76, "asymmetry": 0.0, "isotope": "95Mo", "quadrupole_coupling_size_MHz": 3.06, "highest_NQR_line_MHz": 0.919}, "O1": {"Vzz_1e21_V_per_m2": 2.96, "asymmetry": 0.0, "isotope": "17O", "quadrupole_coupling_size_MHz": 1.83, "highest_NQR_line_MHz": 0.549}, "O2": {"Vzz_1e21_V_per_m2": 6.53, "asymmetry": 0.53, "isotope": "17O", "quadrupole_coupling_size_MHz": 4.04, "highest_NQR_line_MHz": 1.16}}}, "structure": {"cell": {"a": 5.887, "c": 8.165}, "sites": [["Ba", "4d", 0, 0.5, 0.25], ["In", "2a", 0, 0, 0], ["Mo", "2b", 0, 0, 0.5], ["O", "4e", 0, 0, 0.2667], ["O", "8h", 0.2579, 0.2579, 0]], "relaxed_in": "r²SCAN+U (U = 2.7 eV on Mo)", "starting_structure": "a calculated one from the Alexandria database"}, "ground_state": {"method": "r²SCAN+U", "program": "dft", "energy_above_hull_meV_per_atom": 0, "magnetic_order": "antiferromagnetic"}, "notes_on_the_results": {"notes": ["By Löwdin's projections, In's p orbital along the axis of Vzz holds 0.41 electrons, and the two across it 0.43 each on average. These counts move charge from anions to cations, so they compare only between sites with like neighbours, and to about 0.03 electron. In our tests an imbalance of under 0.2 electron followed the gradient poorly.", "The remaining notes are on the crystal's structure and ground state.", "The electrons with a U may settle in several states, and this is the lowest that a search found in this cell."]}, "run_times": {"this_property": ["r²SCAN+U single point with electric field gradients (20 atoms, 192 k-points, spin-polarised): 30 s on 16 vCPUs (AMD EPYC).", "r²SCAN+U single point (20 atoms, 192 k-points, spin-polarised): 41 s on 16 vCPUs (AMD EPYC).", "Together these used 19 vCPU-minutes."]}}